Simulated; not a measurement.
{"material": "amorphous Mg₀.₈Si₀.₂O₁.₂ on monolayer MoSe₂", "family": "amorphous insulators on monolayer channels", "design": {"channel": "MoSe2", "host": "Mg", "guest": "Si", "share": 0.2, "nitrogen": 0}, "what": "one periodic stack of amorphous Mg₀.₈Si₀.₂O₁.₂ and monolayer MoSe₂, with two interfaces", "formula": "Mg56Mo12H8O88Se24Si14", "method": "A stack is periodic, with one perfect trigonal prismatic sheet of 12 formula units between the two faces of a film of the insulator. The film was melted and quenched alone by the learned potential PET-MAD, with every mass set to 25 u, and four hydrogens on each face, which extra anions balance (two H₂O in an oxide). Restraints kept it within 21 Å, the anions apart, and each hydrogen on an anion near its face. That potential, with D3's dispersion, laid the sheet on the film and set the stack's height. Then r²SCAN+rVV10 relaxed its atoms for up to about eight steps at Γ, and r²SCAN at one other k-point lined up the sheet and the film's middle by the potentials at their atoms. The insulator's edges are medians over 6 cells of the glass alone, which PET-MAD quenched and r²SCAN relaxed. They are from PBE0 with 1/ε∞ of exact exchange, in one snapshot of PET-MAD's zero-point and 300 K vibrations. The sheet is cut from the 2H crystal, as r²SCAN+rVV10 relaxes that. Its edges are the free sheet's in HSE06, each moved as spin–orbit coupling moves r²SCAN's. The code is our DFT code, but for the crystal, the spin–orbit shifts and the glass's ε∞, which are VASP's.", "check_against_measurements": {"summary": "This method failed its check, against 20 barriers for holes by photoemission on MoS₂ and WS₂ of one or more layers. A change of insulator was 1.31 eV off (root mean square), where 0.5 was allowed and predicting no change gives 1.28. The values were 1.0 eV off, and the worst, one each of TiO₂ and ZnO, 2.5 eV. Three changes of channel on silica were 0.95 eV off, against 0.57. Six conduction edges by internal photoemission were from 0.4 eV too low to 1.4 eV too high. These figures are from before hydrogen was tethered to the anions in the melt. The channel's gap, which the barrier for electrons subtracts, is unchecked, as are the density, the permittivity and the bonds.", "properties": {}}, "caveats": ["The barriers rest on the dipoles of the film's faces, which the potential and the assumed amount of hydrogen set, and the standard errors leave that out. The potential feels no long-range field, and nothing keeps a film unpolarised. So a stack's barriers are for the film's middle, between faces whose own can differ by 2 eV. An insulator that is grown on a sheet may meet it quite differently, and its screening of the sheet's gap isn't included.", "A stack has a gap if r²SCAN gives it over 0.3 eV at its one k-point. The others are averaged in, and the mean is unsound if they are the majority.", "By our own rule, a cell is partly crystallised if its cations' strongest Bragg peak is over half a perfect crystal's. Glassy ones have 0.15 to 0.4 of it, and some lie between.", "The hybrid's gaps of these glasses can miss those of real films by about 2 eV either way. Silica's is 9.9 eV against a measured 8.9 (Afanas'ev and Stesmans, 2000).", "The quick quench leaves defects in some films, such as molecules of water, or silicon with under four anions."], "this_stack": {"electron_barrier_ev": 2.262, "hole_barrier_ev": 2.554, "r2scan_gap_at_one_k_point_ev": 1.856}, "mean_of_all_stacks": {"electron_barrier_ev": 2.784, "hole_barrier_ev": 2.032, "percent_with_a_gap": 100.0}, "partly_crystallised": false, "strongest_bragg_peak_of_the_cations": 0.239, "closest_pair_across_without_hydrogen": {"atoms": "Se–Mg", "angstrom": 2.85}, "hydrogens_on_no_anion": 0, "oxygens_with_two_or_more_hydrogens": 0, "silicons_with_under_four_anions": 0, "quench_ps": 15.3, "structure_from_learned_potential": {"lattice_angstrom": [[11.46, 0.0, 0.0], [-5.73, 9.924, 0.0], [0.0, 0.0, 26.535]], "sites_fractional": [["Mo", 0.1364, 0.6575, 0.0711], ["Se", 0.8055, 0.3255, 0.0089], ["Se", 0.8069, 0.327, 0.1326], ["Mo", 0.3061, 0.9962, 0.0726], ["Se", 0.9722, 0.6605, 0.0086], ["Se", 0.9715, 0.6582, 0.1339], ["Mo", 0.1387, 0.1598, 0.0714], ["Se", 0.8069, 0.8266, 0.0092], ["Se", 0.8047, 0.8263, 0.134], ["Mo", 0.3064, 0.4937, 0.0709], ["Se", 0.9729, 0.1592, 0.0085], ["Se", 0.9721, 0.1602, 0.1334], ["Mo", 0.4741, 0.8267, 0.071], ["Se", 0.14, 0.4935, 0.0082], ["Se", 0.1392, 0.4928, 0.1335], ["Mo", 0.4736, 0.3268, 0.0715], ["Se", 0.1387, 0.9926, 0.0099], ["Se", 0.1379, 0.9938, 0.1347], ["Mo", 0.6391, 0.6596, 0.0713], ["Se", 0.3063, 0.3256, 0.0088], ["Se", 0.3057, 0.3269, 0.1332], ["Mo", 0.806, 0.9931, 0.0713], ["Se", 0.4732, 0.6603, 0.0084], ["Se", 0.4725, 0.6599, 0.1335], ["Mo", 0.6397, 0.1592, 0.0719], ["Se", 0.3046, 0.8291, 0.0111], ["Se", 0.3044, 0.8253, 0.1323], ["Mo", 0.806, 0.4934, 0.071], ["Se", 0.4741, 0.16, 0.0102], ["Se", 0.4741, 0.1614, 0.1347], ["Mo", 0.9719, 0.8258, 0.0721], ["Se", 0.6391, 0.4929, 0.0087], ["Se", 0.6399, 0.4935, 0.1336], ["Mo", 0.9736, 0.3266, 0.0708], ["Se", 0.6398, 0.9936, 0.0088], ["Se", 0.6391, 0.992, 0.1339], ["O", 0.7586, 0.211, 0.4278], ["Si", 0.4394, 0.1046, 0.6169], ["O", 0.8224, 0.0465, 0.6401], ["O", 0.9209, 0.8308, 0.4396], ["Mg", 0.8861, 0.0788, 0.5256], ["Mg", 0.2773, 0.4676, 0.4029], ["Mg", 0.7942, 0.3517, 0.7592], ["Mg", 0.2805, 0.2935, 0.2914], ["O", 0.2585, 0.5408, 0.7344], ["Si", 0.1561, 0.1569, 0.6746], ["O", 0.8634, 0.2332, 0.7467], ["O", 0.9115, 0.7356, 0.6356], ["O", 0.0491, 0.0159, 0.3653], ["O", 0.7744, 0.6358, 0.531], ["O", 0.5469, 0.8591, 0.8387], ["O", 0.9066, 0.0666, 0.8493], ["Mg", 0.3841, 0.1321, 0.4684], ["O", 0.9256, 0.2573, 0.5622], ["O", 0.929, 0.9494, 0.5621], ["O", 0.5841, 0.6251, 0.4361], ["Mg", 0.9224, 0.2291, 0.819], ["Mg", 0.9905, 0.2309, 0.6277], ["Mg", 0.4894, 0.2947, 0.6921], ["Mg", 0.5456, 0.0351, 0.8152], ["O", 0.0231, 0.7394, 0.2665], ["O", 0.1059, 0.862, 0.8719], ["Mg", 0.9302, 0.6061, 0.3942], ["O", 0.1153, 0.1635, 0.2589], ["O", 0.5486, 0.6803, 0.316], ["O", 0.7409, 0.3197, 0.5342], ["O", 0.1199, 0.3261, 0.7987], ["Mg", 0.2984, 0.8739, 0.5388], ["O", 0.9599, 0.1375, 0.4569], ["Mg", 0.9, 0.5216, 0.2809], ["Mg", 0.2392, 0.608, 0.6673], ["O", 0.2173, 0.1227, 0.8288], ["Mg", 0.9749, 0.0799, 0.3082], ["O", 0.0284, 0.4057, 0.6611], ["O", 0.9917, 0.4611, 0.5018], ["O", 0.4375, 0.4228, 0.2533], ["Si", 0.6964, 0.776, 0.7271], ["O", 0.3654, 0.4398, 0.5414], ["O", 0.6887, 0.9923, 0.5285], ["O", 0.2173, 0.0222, 0.4332], ["O", 0.1069, 0.8268, 0.5323], ["Mg", 0.5218, 0.8668, 0.4885], ["Mg", 0.6314, 0.1272, 0.5311], ["Mg", 0.1296, 0.1377, 0.4399], ["O", 0.6615, 0.0015, 0.2929], ["O", 0.3681, 0.0077, 0.837], ["O", 0.8877, 0.4549, 0.3501], ["Mg", 0.3693, 0.3785, 0.6134], ["O", 0.9106, 0.7492, 0.3504], ["Mg", 0.2407, 0.7261, 0.3733], ["O", 0.8344, 0.7968, 0.837], ["Si", 0.3491, 0.3301, 0.5007], ["O", 0.2926, 0.2483, 0.7083], ["O", 0.4878, 0.9559, 0.7503], ["Si", 0.3762, 0.9329, 0.7087], ["O", 0.5871, 0.1875, 0.3181], ["Mg", 0.0943, 0.8478, 0.4613], ["Mg", 0.3878, 0.6184, 0.5592], ["O", 0.6062, 0.3319, 0.7529], ["O", 0.7192, 0.205, 0.829], ["Mg", 0.4853, 0.9849, 0.2984], ["Mg", 0.3457, 0.5985, 0.3146], ["O", 0.3028, 0.8978, 0.3363], ["Si", 0.9145, 0.8765, 0.3823], ["O", 0.7516, 0.501, 0.4367], ["O", 0.0412, 0.1824, 0.6995], ["O", 0.9857, 0.4603, 0.8016], ["O", 0.5057, 0.2022, 0.4054], ["O", 0.4908, 0.277, 0.8447], ["Mg", 0.0541, 0.4098, 0.3425], ["O", 0.8668, 0.3507, 0.2543], ["Mg", 0.6944, 0.8565, 0.2976], ["Mg", 0.5602, 0.747, 0.3911], ["O", 0.1746, 0.2195, 0.6174], ["O", 0.7645, 0.6849, 0.7458], ["Mg", 0.2252, 0.0059, 0.3602], ["Mg", 0.5668, 0.0713, 0.4229], ["Mg", 0.9479, 0.688, 0.5691], ["O", 0.2859, 0.7278, 0.8107], ["O", 0.9241, 0.4949, 0.5926], ["O", 0.3626, 0.6615, 0.3895], ["O", 0.2408, 0.4061, 0.3332], ["Mg", 0.2463, 0.2683, 0.7857], ["O", 0.4411, 0.4199, 0.7831], ["Si", 0.8244, 0.6747, 0.8033], ["O", 0.1718, 0.6085, 0.3107], ["Mg", 0.7552, 0.5927, 0.6764], ["O", 0.4954, 0.3366, 0.491], ["Mg", 0.1574, 0.5977, 0.4685], ["Mg", 0.6875, 0.4432, 0.5102], ["Si", 0.8955, 0.7508, 0.2857], ["Mg", 0.5407, 0.4418, 0.4211], ["O", 0.3466, 0.547, 0.6296], ["O", 0.3002, 0.0035, 0.5884], ["O", 0.3251, 0.1067, 0.9165], ["Mg", 0.8026, 0.0663, 0.4018], ["O", 0.554, 0.0694, 0.5983], ["O", 0.5393, 0.4893, 0.6687], ["Mg", 0.2045, 0.7727, 0.2763], ["O", 0.9177, 0.1972, 0.3415], ["Mg", 0.0592, 0.3523, 0.731], ["Mg", 0.281, 0.9205, 0.9093], ["O", 0.4669, 0.2577, 0.6162], ["O", 0.598, 0.9227, 0.4207], ["O", 0.7019, 0.5227, 0.8212], ["O", 0.566, 0.4039, 0.3498], ["Mg", 0.1772, 0.8271, 0.8025], ["Si", 0.8987, 0.38, 0.5487], ["Mg", 0.7449, 0.9079, 0.8307], ["Mg", 0.8364, 0.079, 0.7128], ["Mg", 0.5876, 0.5371, 0.2967], ["O", 0.5335, 0.6912, 0.7294], ["Mg", 0.7478, 0.781, 0.5559], ["O", 0.3504, 0.8003, 0.908], ["Si", 0.9645, 0.5042, 0.6544], ["Mg", 0.7708, 0.1952, 0.3007], ["Mg", 0.9028, 0.9159, 0.6373], ["O", 0.7578, 0.9176, 0.7548], ["Mg", 0.0225, 0.988, 0.8522], ["O", 0.7712, 0.6014, 0.2738], ["O", 0.2254, 0.8832, 0.731], ["Mg", 0.7337, 0.3481, 0.3944], ["O", 0.4249, 0.0765, 0.6788], ["Mg", 0.1876, 0.5183, 0.8069], ["O", 0.3721, 0.8075, 0.6772], ["O", 0.9693, 0.6888, 0.7948], ["Mg", 0.7578, 0.6697, 0.4593], ["Si", 0.5607, 0.3915, 0.8003], ["O", 0.8734, 0.8776, 0.2758], ["O", 0.7255, 0.7829, 0.6672], ["O", 0.0938, 0.6534, 0.66], ["O", 0.308, 0.3418, 0.4421], ["Mg", 0.9529, 0.3092, 0.4499], ["O", 0.1084, 0.7082, 0.4251], ["Si", 0.4948, 0.2401, 0.3454], ["Mg", 0.5387, 0.6596, 0.6454], ["O", 0.3788, 0.862, 0.245], ["Si", 0.3928, 0.7573, 0.8581], ["O", 0.2418, 0.172, 0.5134], ["Si", 0.3503, 0.1348, 0.8575], ["O", 0.8365, 0.4719, 0.6895], ["Mg", 0.083, 0.8158, 0.6775], ["O", 0.1064, 0.4504, 0.4171], ["Mg", 0.6495, 0.9584, 0.6026], ["O", 0.3311, 0.723, 0.5153], ["O", 0.3419, 0.1775, 0.3265], ["Mg", 0.4064, 0.4946, 0.7225], ["O", 0.4625, 0.0201, 0.4904], ["O", 0.5769, 0.7562, 0.5805], ["O", 0.0912, 0.9951, 0.6659], ["O", 0.786, 0.8935, 0.3704], ["Mg", 0.1392, 0.0217, 0.5657], ["Mg", 0.4079, 0.7493, 0.7499], ["O", 0.3561, 0.5945, 0.8589], ["H", 0.8722, 0.3341, 0.2191], ["H", 0.112, 0.1107, 0.2304], ["H", 0.414, 0.8556, 0.2131], ["H", 0.4424, 0.4207, 0.2173], ["H", 0.3914, 0.5602, 0.884], ["H", 0.0266, 0.7753, 0.8769], ["H", 0.7048, 0.2478, 0.8578], ["H", 0.978, 0.5408, 0.8072]]}, "structure_after_r2scan": {"lattice_angstrom": [[11.46, 0.0, 0.0], [-5.73, 9.924, 0.0], [0.0, 0.0, 26.535]], "sites_fractional": [["Mo", 0.0987, 0.7035, 0.0776], ["Se", 0.7662, 0.37, 0.0148], ["Se", 0.7664, 0.3718, 0.1402], ["Mo", 0.2674, 0.0397, 0.0778], ["Se", 0.9333, 0.7044, 0.0144], ["Se", 0.932, 0.7039, 0.1399], ["Mo", 0.1, 0.2043, 0.0776], ["Se", 0.7672, 0.8716, 0.0144], ["Se", 0.7672, 0.8714, 0.1401], ["Mo", 0.2662, 0.5376, 0.0777], ["Se", 0.9334, 0.2046, 0.0149], ["Se", 0.933, 0.2036, 0.1401], ["Mo", 0.4342, 0.8709, 0.0772], ["Se", 0.0997, 0.5373, 0.0149], ["Se", 0.0996, 0.5381, 0.1407], ["Mo", 0.4337, 0.372, 0.0782], ["Se", 0.1012, 0.0386, 0.0145], ["Se", 0.0995, 0.0371, 0.14], ["Mo", 0.6011, 0.7049, 0.0772], ["Se", 0.267, 0.3713, 0.015], ["Se", 0.2657, 0.371, 0.1405], ["Mo", 0.7662, 0.0375, 0.0774], ["Se", 0.4335, 0.7035, 0.0147], ["Se", 0.4346, 0.7042, 0.1395], ["Mo", 0.5997, 0.2042, 0.0779], ["Se", 0.2661, 0.8721, 0.0159], ["Se", 0.2668, 0.871, 0.1399], ["Mo", 0.7669, 0.5378, 0.077], ["Se", 0.4343, 0.2065, 0.0154], ["Se", 0.4337, 0.205, 0.1408], ["Mo", 0.9336, 0.8712, 0.0772], ["Se", 0.5994, 0.5372, 0.0146], ["Se", 0.6024, 0.5397, 0.1399], ["Mo", 0.9333, 0.3711, 0.0778], ["Se", 0.5998, 0.0381, 0.0145], ["Se", 0.5999, 0.0371, 0.1403], ["O", 0.7635, 0.1934, 0.4344], ["Si", 0.4507, 0.0991, 0.6135], ["O", 0.8264, 0.0373, 0.6399], ["O", 0.9276, 0.8144, 0.4353], ["Mg", 0.9032, 0.0784, 0.5249], ["Mg", 0.2996, 0.4743, 0.3958], ["Mg", 0.8039, 0.353, 0.7476], ["Mg", 0.2957, 0.2924, 0.2902], ["O", 0.2698, 0.5326, 0.735], ["Si", 0.1589, 0.1499, 0.6765], ["O", 0.8545, 0.2154, 0.7496], ["O", 0.9224, 0.7316, 0.6357], ["O", 0.0589, 0.0098, 0.3638], ["O", 0.7726, 0.6394, 0.5311], ["O", 0.548, 0.8361, 0.8383], ["O", 0.9154, 0.0437, 0.85], ["Mg", 0.395, 0.1242, 0.4672], ["O", 0.9284, 0.2504, 0.5617], ["O", 0.94, 0.9455, 0.5618], ["O", 0.583, 0.6155, 0.4325], ["Mg", 0.9181, 0.1973, 0.8198], ["Mg", 0.9923, 0.223, 0.6278], ["Mg", 0.4931, 0.2843, 0.6899], ["Mg", 0.5539, 0.0199, 0.8162], ["O", 0.0557, 0.774, 0.256], ["O", 0.1133, 0.8484, 0.8721], ["Mg", 0.9314, 0.5958, 0.395], ["O", 0.1245, 0.1658, 0.2594], ["O", 0.5696, 0.6677, 0.3108], ["O", 0.7479, 0.3179, 0.533], ["O", 0.1155, 0.317, 0.8009], ["Mg", 0.3061, 0.8674, 0.5365], ["O", 0.973, 0.129, 0.4556], ["Mg", 0.9265, 0.5108, 0.2885], ["Mg", 0.245, 0.599, 0.6685], ["O", 0.2275, 0.1143, 0.8288], ["Mg", 0.9825, 0.075, 0.3082], ["O", 0.0253, 0.3952, 0.6606], ["O", 0.9976, 0.4466, 0.4973], ["O", 0.4587, 0.4072, 0.2509], ["Si", 0.7019, 0.7654, 0.7258], ["O", 0.3686, 0.4314, 0.5387], ["O", 0.7034, 0.975, 0.527], ["O", 0.23, 0.0136, 0.4304], ["O", 0.1148, 0.8231, 0.5299], ["Mg", 0.5287, 0.8548, 0.487], ["Mg", 0.6523, 0.1221, 0.5256], ["Mg", 0.1418, 0.1306, 0.4368], ["O", 0.6722, 0.9893, 0.2902], ["O", 0.375, 0.9959, 0.8364], ["O", 0.8825, 0.4322, 0.3568], ["Mg", 0.3718, 0.3696, 0.6117], ["O", 0.934, 0.7472, 0.3451], ["Mg", 0.2328, 0.7076, 0.369], ["O", 0.8378, 0.776, 0.8366], ["Si", 0.355, 0.3246, 0.4971], ["O", 0.2975, 0.243, 0.7092], ["O", 0.4985, 0.9473, 0.75], ["Si", 0.3902, 0.9259, 0.7068], ["O", 0.5845, 0.163, 0.3157], ["Mg", 0.1037, 0.8403, 0.4588], ["Mg", 0.3885, 0.6085, 0.5582], ["O", 0.6097, 0.317, 0.7503], ["O", 0.7289, 0.1617, 0.8421], ["Mg", 0.4916, 0.9573, 0.2995], ["Mg", 0.3725, 0.6099, 0.3042], ["O", 0.3068, 0.8851, 0.3313], ["Si", 0.9262, 0.8662, 0.3785], ["O", 0.7541, 0.4963, 0.439], ["O", 0.0459, 0.1817, 0.6999], ["O", 0.002, 0.4733, 0.7764], ["O", 0.5212, 0.1956, 0.4047], ["O", 0.5028, 0.2657, 0.8436], ["Mg", 0.0623, 0.3988, 0.3403], ["O", 0.8881, 0.3388, 0.2594], ["Mg", 0.7086, 0.846, 0.2933], ["Mg", 0.5721, 0.7408, 0.3854], ["O", 0.1788, 0.2051, 0.6177], ["O", 0.767, 0.6715, 0.7434], ["Mg", 0.2327, 0.9958, 0.3569], ["Mg", 0.5731, 0.0569, 0.4211], ["Mg", 0.9516, 0.6959, 0.5668], ["O", 0.2889, 0.7187, 0.8126], ["O", 0.9413, 0.4971, 0.5881], ["O", 0.376, 0.6667, 0.3762], ["O", 0.2557, 0.4162, 0.3249], ["Mg", 0.2484, 0.2629, 0.7879], ["O", 0.4517, 0.4125, 0.7849], ["Si", 0.8347, 0.6641, 0.7991], ["O", 0.1278, 0.5906, 0.309], ["Mg", 0.7571, 0.5874, 0.6714], ["O", 0.5007, 0.3287, 0.4893], ["Mg", 0.1633, 0.5883, 0.4673], ["Mg", 0.6887, 0.4416, 0.5133], ["Si", 0.919, 0.7527, 0.2799], ["Mg", 0.548, 0.4335, 0.4188], ["O", 0.3465, 0.5356, 0.6281], ["O", 0.3098, 0.9991, 0.5857], ["O", 0.3366, 0.0969, 0.9162], ["Mg", 0.8112, 0.0513, 0.4044], ["O", 0.565, 0.0651, 0.5928], ["O", 0.5413, 0.4803, 0.6671], ["Mg", 0.2091, 0.7611, 0.2728], ["O", 0.9235, 0.1862, 0.3451], ["Mg", 0.0522, 0.3469, 0.7328], ["Mg", 0.2891, 0.91, 0.9093], ["O", 0.475, 0.2513, 0.6143], ["O", 0.6078, 0.9108, 0.4191], ["O", 0.7193, 0.5078, 0.8166], ["O", 0.5808, 0.3941, 0.3478], ["Mg", 0.1929, 0.8278, 0.8013], ["Si", 0.9063, 0.3755, 0.5458], ["Mg", 0.7494, 0.8882, 0.8315], ["Mg", 0.8392, 0.0684, 0.7128], ["Mg", 0.6132, 0.527, 0.2929], ["O", 0.5396, 0.6816, 0.7289], ["Mg", 0.7473, 0.7942, 0.5507], ["O", 0.3579, 0.7893, 0.9102], ["Si", 0.9703, 0.5001, 0.6507], ["Mg", 0.7747, 0.1828, 0.3033], ["Mg", 0.9092, 0.9061, 0.6369], ["O", 0.7658, 0.9058, 0.7548], ["Mg", 0.0323, 0.9703, 0.8516], ["O", 0.8034, 0.5961, 0.2711], ["O", 0.2411, 0.8796, 0.7297], ["Mg", 0.739, 0.3356, 0.4046], ["O", 0.4404, 0.0682, 0.6754], ["Mg", 0.189, 0.5117, 0.8043], ["O", 0.3846, 0.7988, 0.6762], ["O", 0.9853, 0.6963, 0.7858], ["Mg", 0.7575, 0.6644, 0.4581], ["Si", 0.5709, 0.3792, 0.7988], ["O", 0.8853, 0.8735, 0.2723], ["O", 0.7287, 0.7723, 0.6657], ["O", 0.1001, 0.6457, 0.6617], ["O", 0.3197, 0.3397, 0.4376], ["Mg", 0.9687, 0.3012, 0.4447], ["O", 0.1131, 0.6972, 0.4239], ["Si", 0.5059, 0.2297, 0.3443], ["Mg", 0.538, 0.653, 0.645], ["O", 0.3883, 0.7775, 0.2583], ["Si", 0.3947, 0.7412, 0.8598], ["O", 0.2461, 0.1664, 0.5095], ["Si", 0.3611, 0.1254, 0.8569], ["O", 0.8344, 0.4632, 0.6821], ["Mg", 0.0867, 0.8069, 0.6812], ["O", 0.1267, 0.448, 0.414], ["Mg", 0.6538, 0.9525, 0.6021], ["O", 0.3355, 0.7136, 0.5123], ["O", 0.3511, 0.1727, 0.3277], ["Mg", 0.4137, 0.4828, 0.7228], ["O", 0.4736, 0.0094, 0.4882], ["O", 0.5742, 0.7504, 0.5804], ["O", 0.0915, 0.987, 0.6719], ["O", 0.7956, 0.881, 0.368], ["Mg", 0.1507, 0.0219, 0.5639], ["Mg", 0.4164, 0.7406, 0.7514], ["O", 0.3504, 0.5767, 0.8603], ["H", 0.9245, 0.3259, 0.2286], ["H", 0.1191, 0.1059, 0.2329], ["H", 0.4287, 0.7791, 0.2262], ["H", 0.4695, 0.374, 0.2191], ["H", 0.4099, 0.5435, 0.8692], ["H", 0.0349, 0.7608, 0.8771], ["H", 0.7196, 0.1896, 0.8754], ["H", 0.0055, 0.5608, 0.7762]]}, "definitions": "The barrier for holes is the channel's valence edge less the insulator's, and that for electrons is the insulator's conduction edge less the channel's. By our own rule, the glass's valence edge passes over one filled level for every 20 anions, which in oxides usually puts it 0.2 to 0.7 eV under the highest, and with nitrogen can put it further. Its conduction edge passes over up to as many empty levels that are spread over fewer than ten atoms.", "run_times": ["r²SCAN and HSE06 on the channel in our DFT code, 2 runs (3 to 12 atoms): 10 to 58 s each on 16 vCPUs (AMD EPYC).", "melt, quench and vibrations of the glass with PET-MAD, 6 runs (132 atoms): 2,830 to 3,625 s each on 4 vCPUs (AMD EPYC).", "r²SCAN relaxation of the glass in our DFT code, 6 runs (132 atoms): 139 to 285 s each on 16 vCPUs (AMD EPYC, Intel Xeon).", "levels of the glass in our DFT code, once with HSE06 and twice with dielectric-dependent PBE0, 6 runs (132 atoms): 309 to 537 s each on 16 vCPUs (AMD EPYC, Intel Xeon).", "melt and quench of the film with PET-MAD, 16 runs (166 atoms): 2,121 to 3,254 s each on 4 vCPUs (AMD EPYC).", "relaxation of the sheet on the film with PET-MAD and D3, 16 runs (202 atoms): 334 to 892 s each on 4 vCPUs (AMD EPYC, Intel Xeon).", "r²SCAN+rVV10 relaxation of the stack in our DFT code, 16 runs (202 atoms): 70 to 158 s each on 16 vCPUs (AMD EPYC, Intel Xeon)."]}